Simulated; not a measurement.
{"formula": "La4Mg3Ni2", "space_group": "P2/m", "property": "orbital make-up of the electronic states", "method": {"name": "r²SCAN, with Löwdin's projections of the states", "program": "our DFT code", "known_error": "In our tests on 61 crystals, our DFT code and VASP agreed within 0.05 eV on a centre and 1 point on a share nine times in ten, but another choice of orbitals often changes a share by 10 to 60% of itself, and typically moves a centre by 0.1 eV, or by 0.3 for an early metal's d and 0.7 for a metal's p."}, "notes": ["Our DFT code projects the states on free atoms' orbitals, made orthogonal by Löwdin's method, and our own script averages over energy, so counts and shares are approximate.", "A shell's centre is the mean energy of the middle 80% of its filled states, over all its element's atoms, and its marks are the means around their 10% and 90% points. Its count includes its share of the bonds, so a formally empty shell has one too.", "Energies are from the Fermi level, and states are counted down to −12 eV, or −17 for La 5d. A shell may have gaps between its marks, so its centre is a mean and needn't be a level. Weight in a distant band can pull a mark far out, and the centre too.", "Densities of states are of both spins, and are converged to about 5%, except beside narrow peaks and in dips. Those at the Fermi level are averaged over about 0.1 eV, so beside a steep edge they take in its tail.", "The rest of the states lies in shells that aren't named, such as most elements' outer s, or in no orbital, as between the atoms. Most metals' empty p shells aren't projected on, so their neighbours' counts and shares take in part of that weight.", "The d shell of La is wide enough to take in part of the neighbours' states, so its weight in the filled states and at the Fermi level can be too high.", "The f shell of La is empty in the free atom, so its count is mixed in from other states, and its weight in the filled states and at the Fermi level depends much on the projection."], "structure": {"cell": {"a": 7.934, "b": 3.788, "c": 8.626, "beta": 109.94}, "sites": [["La", "2m", 0.0948, 0, 0.7182], ["La", "2m", 0.3976, 0, 0.1775], ["Mg", "1b", 0, 0.5, 0], ["Mg", "2n", 0.2985, 0.5, 0.4913], ["Ni", "2n", 0.3389, 0.5, 0.901]], "relaxed_in": "r²SCAN", "starting_structure": "a calculated one, made by putting other elements into a structure from the Materials Project or the Crystallography Open Database and relaxing it with the learned potential PET-OMat"}, "values": {"filled_shells": {"La 5d": {"electrons_per_atom": 2.6, "centre_eV": -1.56, "lower_mark_eV": -3.2, "upper_mark_eV": -0.2}, "La 4f": {"electrons_per_atom": 0.2, "centre_eV": -1.27, "lower_mark_eV": -2.6, "upper_mark_eV": -0.1}, "Ni 3d": {"electrons_per_atom": 8.9, "centre_eV": -1.94, "lower_mark_eV": -2.6, "upper_mark_eV": -1.2}}, "states_at_the_fermi_level_per_eV_per_atom": 0.96, "mean_states_per_eV_per_atom_in_ranges_from_the_fermi_level": {"−1.5 to 0 eV": 0.83, "−0.3 to 0 eV": 0.83, "0 to 0.3 eV": 0.91, "0 to 1.5 eV": 0.89}, "shares_at_the_fermi_level_percent": {"La 5d": 63, "Ni 3d": 8, "La 4f": 6, "the rest": 24}, "states_at_the_fermi_level_per_eV_per_atom_of_its_element": {"La 5d": 1.36, "La 4f": 0.12, "Ni 3d": 0.32}}, "ground_state": {"method": "r²SCAN", "program": "our DFT code", "energy_above_hull_meV_per_atom": 0, "magnetic_order": "none"}, "notes_on_the_results": {"notes": ["Within 1.5 eV of the Fermi level the density of states, per eV and atom and averaged over about 0.1 eV, is highest (1.45) at the lower end of that range. Within 1.5 eV of the Fermi level it is lowest (0.48) at −1.00 eV."]}, "run_times": {"this_property": ["Our DFT code, r²SCAN single point with density of states (9 atoms, 225 k-points, 1,224-point k-mesh for the density of states): 40 s on 16 vCPUs (AMD EPYC)."]}}